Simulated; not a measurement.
{"formula": "HfZr3O8", "space_group": "P-1", "property": "vacancy", "of": {"defect": "O vacancy", "site": ["O", "2i", 0.052, 0.9795, 0.3781], "charge": 0}, "method": {"name": "r²SCAN supercell, relaxed in a fixed cell", "program": "dft", "known_error": "In 25 pure metals the vacancy's energy was 0.3 eV from the measured one on average and up to 1.1 eV off, and O's in twelve oxides 0.8 eV and up to 1.9; no alloy or metallic compound was checked, and of magnetic compounds only two oxides, whose O vacancies were 0.3 and 0.9 eV too high."}, "notes": ["It is in a supercell of 96 atoms that repeats every 10.6 Å.", "In the compound the chemical potential of O is at most its element's, and wherever it is lower, the vacancy costs less by as much.", "Only the neutral defect was calculated, though in a crystal with a gap a charged one may cost less.", "An element's sites are numbered in the order in which the structure lists them.", "The values leave out spin–orbit coupling.", "The remaining notes are on the crystal's structure and ground state.", "The gap in r²SCAN is typically 20 to 30% too narrow, by our tests."], "values": {"formation_energy_with_its_atom_put_in_its_element_eV": 6.54, "the_same_with_no_atom_moved_eV": 6.62, "element_as": "O₂ molecules", "change_of_net_moment_muB": 0.0}, "structure": {"cell": {"a": 5.144, "b": 5.322, "c": 10.43, "alpha": 89.94, "beta": 89.92, "gamma": 80.59}, "sites": [["Hf", "2i", 0.2236, 0.2091, 0.2291], ["Zr", "2i", 0.2233, 0.2091, 0.7292], ["Zr", "2i", 0.2245, 0.7098, 0.021], ["Zr", "2i", 0.224, 0.7095, 0.5214], ["O", "2i", 0.0488, 0.9766, 0.8782], ["O", "2i", 0.0497, 0.4786, 0.8709], ["O", "2i", 0.052, 0.9795, 0.3781], ["O", "2i", 0.0527, 0.4774, 0.3706], ["O", "2i", 0.4295, 0.3435, 0.583], ["O", "2i", 0.4305, 0.3447, 0.0842], ["O", "2i", 0.4308, 0.8467, 0.1667], ["O", "2i", 0.4322, 0.8427, 0.6669]], "relaxed_in": "r²SCAN", "starting_structure": "an ordered model of a disordered alloy, made by putting other elements into a structure from the Materials Project or the Crystallography Open Database and relaxing it with the learned potential PET-OMat"}, "ground_state": {"method": "r²SCAN", "program": "dft", "energy_above_hull_meV_per_atom": 0, "magnetic_order": "none"}, "notes_on_the_results": {"notes": ["Of the sites that DFT relaxed, the cheapest is O3.", "Relaxing moves the nearest atoms: 3 Zr by under 0.01 Å on average; 1 Hf by 0.03 Å outwards; 1 O by 0.02 Å inwards.", "The crystal's gap in r²SCAN is 4.23 eV, and the vacancy leaves 2.0 electrons in it, about 2.5 eV above the valence band.", "A learned potential (PET-OMat) gave DFT its first guesses, and looked for other minima only at other sites. Also relaxed: O2, 0.01 eV higher (its largest move is O's 0.08 Å and its highest filled level lies about 2.6 eV above the valence band); O5, 0.02 eV higher (its largest move is O's 0.10 Å and its highest filled level lies about 3.0 eV above the valence band); O4, 0.03 eV higher (its largest move is O's 0.08 Å and its highest filled level lies about 2.6 eV above the valence band); O1, 0.04 eV higher; O7, 0.10 eV higher; O6, 0.10 eV higher; O8, 0.12 eV higher."]}, "run_times": {"this_property": ["The learned potential PET-OMat, relaxations of a supercell with a vacancy (95 atoms, 8 defect positions): 5.9 min on 16 vCPUs (AMD EPYC).", "r²SCAN relaxation in a fixed cell, 9 runs (8 k-points): from 48 s (96 atoms, 5 steps) to 2.0 min (95 atoms, 7 steps) on 16 vCPUs (AMD EPYC), summing to 13 min.", "r²SCAN single point, 33 runs: from 10 s (24 atoms, 72 k-points) to 2.1 min (95 atoms, 18 k-points) on 16 vCPUs (AMD EPYC), summing to 39 min.", "r²SCAN single point (24 atoms, 32 k-points): 20 s on 4 vCPUs (AMD EPYC).", "Together these used 16 vCPU-hours.", "Its runs, timed or not, include those on the perfect crystal, but not any shared ones behind its element's energy."]}}